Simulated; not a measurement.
{"formula": "Fe3Co", "space_group": "P4/nmm", "property": "magnetic ground state among collinear orders", "method": {"name": "r²SCAN", "program": "dft", "known_error": "On metals of V to Ni other than oxides and halides in our tests, it told rightly whether a magnet has a net moment or is an antiferromagnet in 82 of 96, made strong magnets' net moments 14% too large on average, and gave moments to 13 of 22 that have no magnetic order. Its competing phases and elements may have used any of our builds. Put on one zero, their energies agreed within 0.13 meV per atom in nine of ten, but about one magnetic run in fifty ended in another state."}, "notes": ["The moments are spins alone, and a site's is that within a sphere whose radius is about 0.4 of its atom's shortest bond.", "A label such as Fe1 counts that element's sites, in the structure's order.", "Moments that are too large can reverse the polarisation's sign, as they do in iron.", "r²SCAN puts the magnetic metals Cr, Fe and Co too low in energy beside many of their compounds, so one that has been made can seem unstable, most of all where that element is among its competing phases.", "In our tests r²SCAN made most magnetic metals' net moments too large, a few by over half. A weak moment can be several times too large, and even a large one may not be real."], "caution": "Some of these results are doubtful; see the notes after them.", "structure": {"origin_choice": 2, "cell": {"a": 2.839, "c": 11.459}, "sites": [["Fe", "2c", 0.25, 0.25, 0.0632], ["Fe", "2c", 0.25, 0.25, 0.3173], ["Fe", "2c", 0.25, 0.25, 0.8112], ["Co", "2c", 0.25, 0.25, 0.5605]], "relaxed_in": "r²SCAN", "starting_structure": "a calculated one from the Alexandria database"}, "values": {"magnetic_order": "ferromagnetic", "kind_of_order_is_decided_in_this_method": true, "net_moment_μB_per_formula_unit": 9.89, "magnetisation_T": 2.5, "site_moments_μB": {"Fe1": 2.76, "Fe2": 2.9, "Fe3": 2.79, "Co": 2.01}, "spin_polarisation_at_fermi_level_percent": -41, "list_of_orders": [{"order": "parallel spins", "energy_meV_per_magnetic_atom": 0}, {"order": "spins opposed in none of the Co–Co pairs at 2.44 Å, none of the Co–Fe2 pairs at 2.45 Å, none of the Fe1–Fe3 pairs at 2.47 Å, all of the Fe1–Fe1 pairs at 2.48 Å and none of the Fe2–Fe3 pairs at 2.49 Å", "energy_meV_per_magnetic_atom": 80}, {"order": "spins opposed in all of the Co–Co pairs at 2.44 Å, none of the Co–Fe2 pairs at 2.45 Å, none of the Fe1–Fe3 pairs at 2.47 Å, none of the Fe1–Fe1 pairs at 2.48 Å and none of the Fe2–Fe3 pairs at 2.49 Å", "energy_meV_per_magnetic_atom": 103}, {"order": "Co opposed to Fe (spins opposed in none of the Co–Co pairs at 2.44 Å, all of the Co–Fe2 pairs at 2.45 Å, none of the Fe1–Fe3 pairs at 2.47 Å, none of the Fe1–Fe1 pairs at 2.48 Å and none of the Fe2–Fe3 pairs at 2.49 Å)", "energy_meV_per_magnetic_atom": 215}]}, "measured": ["Measured on Fe3Co (phase not stated): saturation magnetisation 2.504 T (298 K).", "Measured on Fe3Co (phase not stated): saturation moment per atom 2.5 μB (approximate peak value of Fe-Co alloys near this composition).", "Measured on Fe0.75Co0.25 (alloy, Im-3m): saturation moment per atom 2.45 μB (magnetization)."], "ground_state": {"method": "r²SCAN", "program": "dft", "energy_above_hull_meV_per_atom": 55}, "notes_on_the_results": {"notes": ["By their coarse meshes of k-points, the list's energies can be several meV off.", "The polarisation is averaged over about 0.1 eV, and is negative since it favours the minority spin.", "Another structure of this formula, one from the Materials Project in space group P4/mmm, lies 50 meV per atom below the crystal.", "This is the lowest state found from 41 collinear starts. The list's distances and energies, per Fe or Co atom, are from rougher runs with fewer k-points, on the structure relaxed from parallel spins. With the two compared states relaxed and with the full k-points, the best other state lies 77 meV per Fe or Co atom higher. The list leaves out further states, from +169 up."]}}